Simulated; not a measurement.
{"material": "monolayer MoSSe (S side down) on Fe(100)", "family": "contacts to monolayer semiconductors", "design": {"channel": "S-down-MoSSe", "contact": "Fe", "face": "(100)"}, "method": "r²SCAN+rVV10 with PAW at 420 eV and 0.1 eV of Gaussian smearing relaxes one sheet on a slab at least 6.5 Å thick, from a structure that the learned potential PET-MAD has chosen and relaxed. A metal's values are the mean of two thicknesses. The free sheet's band edges are HSE06's, with spin–orbit shifts from r²SCAN in VASP.", "check_against_measurements": {"summary": "Against published spectra of 18 monolayers on clean conductors (such as those of Bruix et al.), hole barriers were 0.20 eV off (root mean square, and 0.64 at worst), and the change from one channel to another 0.13 eV off, while three monolayer transistors' electron barriers (Xing et al. and Liu et al.) were 0.16 to 0.63 eV under the calculated ones. The change from one contact to another is much less sure: in those spectra it was 0.23 eV off, no better than predicting no change (0.20), and in devices, mostly of thicker flakes that were calculated as one sheet, it was 0.34 eV off against 0.42, a gain that rests on one laboratory's series, with only 5 of 14 large calculated changes measured at half their size or more. One more measured contact gave no result, as its relaxation didn't settle. A later comparison, with one spectrum each of MoSSe, WSSe, PtTe₂, phosphorene, arsenene and PbI₂ (such as that of Sakano et al.), was worse: their hole barriers were 0.38 eV off (0.73 for phosphorene), and a change of channel 0.41 eV, against 0.73 for predicting none. Beyond those, only the dichalcogenides of Mo and W, PtSe₂, InSe and GaSe were compared. The other properties, the metallic compounds and most of the other contacts weren't.", "properties": {"electron barrier": {"bar": "missed, with an error of 0.23 eV in a change of contact in spectra, against 0.20 for predicting no change, though it met the bar in devices and, over all the spectra, for a change of channel", "least_change_taken_as_resolved": "0.45 eV"}, "hole barrier": {"bar": "missed, with an error of 0.23 eV in a change of contact in spectra, against 0.20 for predicting no change, though it met the bar in devices and, over all the spectra, for a change of channel", "least_change_taken_as_resolved": "0.45 eV"}}, "failed": {"a barrier's change between two contacts, against spectra": "an error in a change of 0.23 eV, against a bar of 0.40 and 0.20 for predicting no change, though it beat that against devices"}}, "no_result": "The atoms were still rearranging after 56 steps of relaxation.", "run_times": ["starting structure from the learned potential PET-MAD, 2 runs (87 to 97 atoms): 64 to 96 s each on 16 vCPUs (AMD EPYC).", "r²SCAN+rVV10 relaxation in our DFT code, 6 runs (87 to 97 atoms): 3,832 to 5,679 s each on 60 vCPUs (AMD EPYC, Intel Xeon)."]}